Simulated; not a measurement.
{"fragment": "NH", "formula": "HN", "covered_by": "NH*, 12 in the cell, or 8.9 a nm²", "face": "Ru(10-15)", "about": "Part of a network of reactions for the thermal atomic layer deposition of Ru on itself. The slab was cut from the crystal at rev-vdW-DF2's lattice (a = 2.711, c = 4.276 Å), and is 7.2 Å thick, with its lowest 50% of atoms held. It has narrow (0001) terraces, between steps of both close-packed sorts. In rev-vdW-DF2's tests of this slab with Cl, CO and an adatom, a finer k-mesh than the energies' moved an energy of adsorption by up to 0.01 eV (0.6%), a wider cell (where the site was the same) by 0.01 eV (0.6%), and more held layers by 0.13 eV (7.0%), where the percentages are of those energies' mean size.", "method": "Plane-wave PAW DFT in our DFT code. rev-vdW-DF2 made the structures and vibrations, from starts that learned potentials proposed, and r²SCAN+rVV10, optB88-vdW and RPBE are single points on those structures. optB88-vdW is close kin to rev-vdW-DF2, so their agreement shows little. RPBE has no dispersion, so it binds large fragments too weakly, to the slab and to each other. A star marks what is adsorbed. Energies are electronic, with no zero-point energy unless they say so. PET-MAD ran with D3 dispersion. The slab is Ru80, with its lowest 40 atoms held, in a cell of 1.35 nm² by 22.5 Å, with a dipole correction. Its k-mesh is 2×2 shifted for structures and 3×3 for energies, which are extrapolated from a Gaussian smearing of 0.2 eV. Each energy had a search for lower electronic states. rev-vdW-DF2's also tested for a magnet, and the other methods have spin only where it found one. In a bond or a structure the slab's atoms are marked (s) and the layer's (l), and z is from the slab's highest atom under the layer alone. Atoms count as bonded within 1.22 times the sum of their covalent radii plus 0.1 Å, and hollows of different stacking aren't told apart. Wavenumbers are with the slab held still, so by the reduced mass the stretch of a bond to one of its atoms is too low, by up to about half where that atom is much the lighter. The layer is held still too, so the stretch of a heavy atom's bond to one of its light atoms can be several times too low. The layer's copies are spectators, and whatever the equation names is added to them. Every structure has that same count, which stay whole on the slab but are arranged anew, and its energy is taken against the layer alone, as its own search arranged it, which needn't be the lowest way. What is added can squeeze the spectators into the rest of a small cell, which can cost more than on a wide face at this coverage. Only a metal atom that is added, bare or in a complex, may bond to spectators, and not if one of its ligands is their like. Any other bond to one counts as another species, and so as another step. Whether such a layer would form, or last at a process's temperature, isn't tested here.", "the_layer_alone_in_rev-vdW-DF2": {"copies_by_their_bonds": {"N to 3 Ru": 8, "N to 4 Ru": 2, "N to 2 Ru": 2}}, "known_errors": ["Against 9 binding energies of H, O and small molecules on Ru, Rh and Ir, derived from measurements, the mean absolute error was 0.33 eV (29% of the mean size) in rev-vdW-DF2, 0.49 (43%) in r²SCAN+rVV10, 0.33 (29%) in optB88-vdW and 0.29 (25%) in RPBE. In rev-vdW-DF2, all of them were too strong. RPBE's error is mostly that of NH₃ and two alkanes, which it binds too weakly or not at all. In rev-vdW-DF2, 7 differences between them of over 0.2 eV (0.61 on average) were 25% off, and 100% had the right sign. So rev-vdW-DF2 missed our pass mark (0.2 eV and 25%, with differences under 50% off and 85% right in sign). Trends between faces are barely tested. No measured case had a halogen, a precursor or a large ligand, or was on Mo or a compound.", "That check is of clean faces. Among spectators only two values were checked, water's binding among O on Ru and CO's barrier to burning among O on Rh (with 0.44 of a layer, against the measured 0.5), and the mean absolute error was 0.18 eV (20% of the mean size) in rev-vdW-DF2, 0.33 (37%) in r²SCAN+rVV10, 0.18 (21%) in optB88-vdW and 0.27 (30%) in RPBE. These are too few for a pass.", "A lower arrangement may exist. A fragment that is no step's reactant has seldom had such a start.", "Of 161 random states and tops on covered faces, a search twice as long from another seed found one lower by over 0.1 eV for 29 (18%), by 1.12 eV at most, and only a higher one for 25. It found one for 1 of the 2 that had none.", "In 14 random cases with no spin in the narrower cells, VASP's r²SCAN+rVV10 gave the saddles' heights over their two ends within 0.008 eV of this program's on average (1.0% of their mean size), and 0.04 eV at worst."], "search": "The learned potential PET-MAD relaxed 64 starts, and then 32 changes to the lowest. Some were set aside, as a spectator broke up (11 starts); it bonded to a spectator (3 starts). Another learned potential relaxed the lowest again. DFT relaxed 6 of the proposed structures. The given state is from one that was taken from the path of a step.", "reaction": "NH3(g) → NH* + H2(g)", "its_energy_eV": {"covered": {"rev-vdW-DF2": 0.19, "r²SCAN+rVV10": 0.22, "optB88-vdW": 0.28, "RPBE": 1.35, "range": "1.16 eV, 227% of their mean size (0.09 eV without RPBE)", "signs": "agree"}, "clean": {"rev-vdW-DF2": -0.7, "r²SCAN+rVV10": -0.7, "optB88-vdW": -0.66, "RPBE": -0.21}}, "rise_from_the_clean_face_eV": {"rev-vdW-DF2": 0.89, "r²SCAN+rVV10": 0.92, "optB88-vdW": 0.95, "RPBE": 1.56, "range": "0.67 eV, 62% of their mean size (0.06 eV without RPBE)", "signs": "agree"}, "in_rev-vdW-DF2": {"bonded": "N to 3 Ru", "bonded_on_the_clean_face": "N to 3 Ru", "bonds_to_the_slab_Å": {"N1–Ru(s)": [1.98, 2.02, 2.03]}, "own_bonds_Å": {"N1–H2": 1.03}, "bader_charge_e": -0.7, "bader_charges_e": {"N1": -1.05, "H2": 0.35}, "work_function_eV": {"the_layer_alone": 3.42, "with_it": 3.33}, "wavenumbers_cm-1": "384 446 556 628 746 3331", "to_the_nearest_spectators_Å": ["N1–N(l) 2.81", "N1–H(l) 2.84", "N1–H(l) 2.93"], "structure_Å": "N1 0.00 0.00 0.76; H2 0.33 0.06 1.73; Ru(s) 0.92 0.18 -1.03; Ru(s) -1.28 1.34 -0.06; Ru(s) -1.05 -1.41 -0.15; N(l) -0.24 2.80 0.87; H(l) 2.66 -0.98 1.02; H(l) 2.35 1.72 1.00"}, "run_times": ["a search for a fragment's layers with the learned potential PET-MAD (128 atoms): 2,091 s on 16 vCPUs (AMD EPYC).", "anneals by molecular dynamics, and relaxations with a learned potential, and not DFT (104 atoms): 143 s on one shared H100.", "relaxations with a learned potential, and not DFT, 2 runs (104 to 106 atoms): 1 to 2 s each on one shared H100.", "rev-vdW-DF2 relaxation of a slab in our DFT code, 11 runs (104 to 106 atoms): 53 to 249 s each on 16 vCPUs (AMD EPYC, Intel Xeon).", "rev-vdW-DF2 single point on a slab in our DFT code, with a search for lower electronic states, 3 runs (104 to 106 atoms): 117 to 594 s each on 16 vCPUs (AMD EPYC, Intel Xeon).", "a search for a fragment's poses with the learned potential PET-MAD (82 atoms): 79 s on 16 vCPUs (AMD EPYC).", "a search for a fragment's poses among spectators with the learned potential PET-MAD (106 atoms): 250 s on 16 vCPUs (AMD EPYC).", "r²SCAN+rVV10 single point on a slab in our DFT code, with a search for lower electronic states, 2 runs (104 to 106 atoms): 251 to 255 s each on 16 vCPUs (AMD EPYC).", "optB88-vdW single point on a slab in our DFT code, with a search for lower electronic states, 2 runs (104 to 106 atoms): 75 to 111 s each on 16 vCPUs (AMD EPYC, Intel Xeon).", "RPBE single point on a slab in our DFT code, with a search for lower electronic states, 2 runs (104 to 106 atoms): 76 to 80 s each on 16 vCPUs (Intel Xeon).", "rev-vdW-DF2 force constants of an adsorbate by finite differences in our DFT code (106 atoms): 269 s on 16 vCPUs (AMD EPYC)."]}